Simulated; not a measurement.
{"formula": "UMn2Al10", "space_group": "Cmcm", "property": "orbital make-up of the electronic states", "method": {"name": "r²SCAN, with Löwdin's projections of the states", "program": "our DFT code", "known_error": "In our tests on 61 crystals, our DFT code and VASP agreed within 0.05 eV on a centre and 1 point on a share nine times in ten, but another choice of orbitals often changes a share by 10 to 60% of itself, and typically moves a centre by 0.1 eV, or by 0.3 for an early metal's d and 0.7 for a metal's p."}, "notes": ["Our DFT code projects the states on free atoms' orbitals, made orthogonal by Löwdin's method, and our own script averages over energy, so counts and shares are approximate.", "A shell's centre is the mean energy of the middle 80% of its filled states, over all its element's atoms, and its marks are the means around their 10% and 90% points. Its count includes its share of the bonds, so a formally empty shell has one too.", "Energies are from the Fermi level, and states are counted down to −12 eV, or −17 for U 6d and Al 3p. A shell may have gaps between its marks, so its centre is a mean and needn't be a level. Weight in a distant band can pull a mark far out, and the centre too.", "In reality the 5f states of U are much changed by spin–orbit coupling and by correlation, which are left out, so their figures are only a rough guide.", "Densities of states are of both spins, and are converged to about 5%, except beside narrow peaks and in dips. Those at the Fermi level are averaged over about 0.1 eV, so beside a steep edge they take in its tail.", "The rest of the states lies in shells that aren't named, such as most elements' outer s, or in no orbital, as between the atoms. Most metals' empty p shells aren't projected on, so their neighbours' counts and shares take in part of that weight.", "The d shell of U is wide enough to take in part of the neighbours' states, so its weight in the filled states and at the Fermi level can be too high.", "The remaining notes are on the crystal's structure and ground state.", "A partly filled 5f shell has several states in r²SCAN, and a calculation can end in one that is up to 0.1 eV per atom above the lowest, with another gap and another ranking of the magnetic orders. In our tests, r²SCAN's volumes for metals with moments on uranium ran from 4% too small to 7% too large.", "DFT can miss strong correlation in the 5f bands of uranium, so the real states at the Fermi level may be quite different.", "r²SCAN can give a metal moments that are too large, or that the real one lacks, and can choose the wrong order."], "caution": "The crystal's structure or ground state is in some doubt; see the notes after the results.", "structure": {"cell": {"a": 8.977, "b": 10.258, "c": 9.071}, "sites": [["U", "4c", 0, 0.1222, 0.25], ["Mn", "8d", 0.25, 0.25, 0], ["Al", "8e", 0.2273, 0, 0], ["Al", "8f", 0, 0.1579, 0.5986], ["Al", "8f", 0, 0.3763, 0.0482], ["Al", "8g", 0.1518, 0.6281, 0.25], ["Al", "8g", 0.2317, 0.3637, 0.25]], "relaxed_in": "r²SCAN", "starting_structure": "a calculated one from the Alexandria database"}, "values": {"filled_shells": {"U 6d": {"electrons_per_atom": 3.0, "centre_eV": -2.96, "lower_mark_eV": -6.8, "upper_mark_eV": -0.6}, "U 5f": {"electrons_per_atom": 3.0, "centre_eV": -0.59, "lower_mark_eV": -1.8, "upper_mark_eV": -0.2}, "Mn 3d": {"electrons_per_atom": 6.0, "centre_eV": -2.15, "lower_mark_eV": -4.1, "upper_mark_eV": -0.6}, "Al 3p": {"electrons_per_atom": 2.1, "centre_eV": -3.95, "lower_mark_eV": -8.2, "upper_mark_eV": -0.9}}, "states_at_the_fermi_level_per_eV_per_atom": 0.48, "mean_states_per_eV_per_atom_in_ranges_from_the_fermi_level": {"−1.5 to 0 eV": 0.62, "−0.3 to 0 eV": 0.5, "0 to 0.3 eV": 0.49, "0 to 1.5 eV": 0.61}, "shares_at_the_fermi_level_percent": {"Al 3p": 29, "Mn 3d": 28, "U 5f": 22, "U 6d": 8, "the rest": 13}, "states_at_the_fermi_level_per_eV_per_atom_of_its_element": {"U 6d": 0.5, "U 5f": 1.35, "Mn 3d": 0.89, "Al 3p": 0.18}}, "ground_state": {"method": "r²SCAN", "program": "our DFT code", "energy_above_hull_meV_per_atom": 0, "magnetic_order": "antiferromagnetic"}, "notes_on_the_results": {"notes": ["Within 1.5 eV of the Fermi level the density of states, per eV and atom and averaged over about 0.1 eV, is highest (1.02) at +1.35 eV. Within 1.5 eV of the Fermi level it is lowest (0.33) at +0.50 eV.", "The remaining notes are on the crystal's structure and ground state.", "The ground state's moments on uranium are the spins alone, without the orbital moments that spin–orbit coupling brings. The real moments on uranium, and their order, may be quite different, and in many such metals they vanish.", "In its magnetic order, a distortion shifts atoms by up to 0.06 Å, which is averaged out in the structure that is given."]}, "run_times": {"this_property": ["Our DFT code, r²SCAN single point with density of states (52 atoms, 4×4×4 k-mesh, 448-point k-mesh for the density of states, spin-polarised): 23 min on 16 vCPUs (Intel Xeon)."]}}